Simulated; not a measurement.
{"formula": "Mn4Al11", "space_group": "P-1", "property": "magnetic ground state among collinear orders", "method": {"name": "r²SCAN", "program": "dft", "known_error": "On metals of V to Ni other than oxides and halides in our tests, it told rightly whether a magnet has a net moment or is an antiferromagnet in 82 of 96, made strong magnets' net moments 14% too large on average, and gave moments to 13 of 22 that have no magnetic order."}, "notes": ["The moments are spins alone, and a site's is that within a sphere whose radius is about 0.4 of its atom's shortest bond.", "A label such as Mn1 counts that element's sites, in the structure's order.", "The polarisation is averaged over about 0.1 eV.", "Moments that are too large can reverse the polarisation's sign, as they do in iron.", "In our tests r²SCAN made most magnetic metals' net moments too large, a few by over half. A weak moment can be several times too large, and even a large one may not be real."], "caution": "Some of these results are doubtful; see the notes after them.", "values": {"magnetic_order": "ferrimagnetic", "kind_of_order_is_decided_in_this_method": true, "net_moment_μB_per_formula_unit": 2.17, "magnetisation_T": 0.12, "site_moments_μB": {"Mn1": 2.62, "Mn2": -1.67, "Al1": 0.06, "Al3": 0.03, "Al5": -0.03}, "spin_polarisation_at_fermi_level_percent": 10, "list_of_orders": [{"order": "the ground state's order (spins opposed in none of the Mn1–Mn1 pairs at 2.71 Å, none of the Mn2–Mn2 pairs at 3.08 Å, all of the Mn1–Mn2 pairs at 3.22 Å, none of the Mn1–Mn1 pairs at 3.59 Å and none at 4.54 Å)", "energy_meV_per_magnetic_atom": 0}, {"order": "spins opposed in none of the Mn1–Mn1 pairs at 2.71 Å, all of the Mn2–Mn2 pairs at 3.08 Å, none of the Mn1–Mn2 pairs at 3.22 Å, none of the Mn1–Mn1 pairs at 3.59 Å and all at 4.54 Å", "energy_meV_per_magnetic_atom": 21}, {"order": "spins opposed in none of the Mn1–Mn1 pairs at 2.71 Å, all of the Mn2–Mn2 pairs at 3.08 Å, half of the Mn1–Mn2 pairs at 3.22 Å, none of the Mn1–Mn1 pairs at 3.59 Å and none at 4.54 Å", "energy_meV_per_magnetic_atom": 21}, {"order": "spins opposed in all of the Mn1–Mn1 pairs at 2.71 Å, all of the Mn2–Mn2 pairs at 3.08 Å, none of the Mn1–Mn2 pairs at 3.22 Å, none of the Mn1–Mn1 pairs at 3.59 Å and all at 4.54 Å", "energy_meV_per_magnetic_atom": 77}]}, "structure": {"cell": {"a": 5.006, "b": 5.099, "c": 8.804, "alpha": 74.71, "beta": 87.98, "gamma": 79.9}, "sites": [["Mn", "2i", 0.3235, 0.8636, 0.5968], ["Mn", "2i", 0.3372, 0.6108, 0.1287], ["Al", "1a", 0, 0, 0], ["Al", "2i", 0.0659, 0.8442, 0.3179], ["Al", "2i", 0.154, 0.541, 0.8735], ["Al", "2i", 0.1602, 0.3003, 0.3778], ["Al", "2i", 0.4142, 0.3419, 0.6314], ["Al", "2i", 0.4764, 0.1054, 0.1274]], "relaxed_in": "r²SCAN", "starting_structure": "a measured one from the Crystallography Open Database"}, "measured": ["The measured magnetic order is antiferromagnetic, down to 2 K, by magnetisation measurements, on single crystals (Khalaniya et al., Crystals, 2025).", "A real order can be non-collinear, or repeat over a longer distance than any of the few arrangements that are calculated."], "ground_state": {"method": "r²SCAN", "program": "dft", "energy_above_hull_meV_per_atom": 9}, "notes_on_the_results": {"notes": ["By their coarse meshes of k-points, the list's energies can be several meV off.", "Spins are parallel out to 3.08 Å, and opposed in all of the Mn1–Mn2 pairs at 3.22 Å and in none of the Mn1–Mn1 pairs at 3.59 Å.", "This is the lowest state found from 40 collinear starts. The list's distances and energies, per Mn, are from rougher runs with fewer k-points, on the structure relaxed from parallel spins. Some spins of a parallel start turned over by themselves, so there is no relaxed parallel state to compare with. The list leaves out further states, from +23 up."]}}